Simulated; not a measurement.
{"film": "amorphous Ga–Zn oxide (Ga:Zn = 1:1)", "defect": "none", "method": "Plane-wave PAW DFT in VASP 6.6.1, with the potentials In_d, Ga_d_GW, Zn, O and H, at 450 eV, in a periodic amorphous cell of about 72 metal atoms, made self-consistent at the one k-point (¼, ¼, ¼). Each run begins with a rough one in PBEsol, which in a charged cell gives a BRMIX warning, as it starts from neutral atoms. Every run is a single point at a structure that r²SCAN relaxed in our DFT code, in a cell that a learned potential had quenched. r²SCAN and LAK are meta-GGAs, and HSE06 is a screened hybrid. A shift is a core electron's binding energy, as XPS sees it, less its element's mean in the perfect cell. An initial-state shift has no hole, and is that of the depth of r²SCAN's 1s level, for the metals too. A shift with the hole comes from the cost in total energy of taking an electron from one atom's O 1s, In 3d, Ga 2p or Zn 2p shell and out of the cell, while the valence electrons relax, without spin, and the atoms and the other core electrons are held. That cost less the 1s level's depth is set against its mean over eight O, or two atoms of that metal, drawn at random from the perfect cell, and the difference is added to the initial-state shift. So a cell's drawn atoms of one element have the same mean shift in every method, and the methods' agreement on the metals is partly by construction. The crystals were relaxed in r²SCAN in VASP, and then run likewise. In, Ga and Zn count as bonded to O within 2.65, 2.35 and 2.5 Å, and to H within 2.45, 2.2 and 2.25, and H to O within 1.3.", "film's_making": "The film is modelled by 8 cubic, periodic and stoichiometric cells of 162 atoms, with no surface and no hydrogen of their own. A learned potential cooled each from a melt, at 10 K/ps from 1,900 to 700 K, at no pressure. r²SCAN relaxed the cells to zero pressure, though a cube keeps a shear stress of about 1 GPa, and aged them: it put a vacancy (neutral, and +2) or a proton at each O, or a hydride beside each metal atom, relaxed, undid that and relaxed again, and kept any form that was over 0.04 eV lower with no O–O or metal–metal bond. A wider search can still find lower ones. A sputtered or ALD film isn't made so, and its structure may differ.", "known_errors": "An initial-state shift can have the wrong sign beside a defect: in our first 450 or so defects, r²SCAN's hole added 0.4 to 1.0 eV at a hydroxyl, and took 0.3 to 1.0 eV from a metal with trapped electrons, 0.2 ± 0.1 from a hydride's metal and 0.1 ± 0.2 from an O beside a vacancy. Beside a charged defect that was alone, with no free carriers, the shifts would be roughly 0.2 eV higher for each positive charge and lower for each negative one, which can be 100% of them, and that isn't added. The few drawn atoms leave the zero of the shifts with a hole unsure by about 0.04 eV, or 8% of a shift of 0.5 eV. In five defects' cells, a cutoff of 600 eV or four k-points moved r²SCAN's shifts by at most 0.01 eV, or 2% of their mean size. Between gases, such shifts were within about 5% of those of PySCF with all electrons, though each metal had only two or three gases. No larger cell was tried, and no second code has repeated a film.", "lab_check": "Against hydroxyls' measured O 1s shifts in eight crystalline hydroxides and oxyhydroxides, r²SCAN's were 14% (0.16 eV) off on average, mostly too small, which passes our bar of 25%. LAK's and HSE06's were 12% off. In amorphous InGaZnO₄, ZnGa₂O₄ and ZnAl₂O₄, seven separations of O 1s from a metal's line, less the same in that metal's own oxide, were 92% (0.23 eV) off in r²SCAN, which misses that bar, though the sources themselves scatter by 0.1 to 0.3 eV. The shifts of metal–metal bonds in GaSe and InSe had the right sign and were 33% too small, but are too few for a test. No shift at a vacancy or a hydride was checked.", "series": "XPS shifts: perfect cells of amorphous Ga–Zn oxide (Ga:Zn = 1:1)", "cell": {"name": "cell 8", "atoms": "Ga36 Zn36 O90", "side_Å": 12.65, "film's_density_g/cm³": 5.17}, "atoms": [{"line": "Ga 2p of atom 4", "neighbours": "O at 1.81, 1.81, 1.84 and 1.87 Å; nearest metal Zn at 2.81 Å", "initial-state_shift_in_r²SCAN_eV": -0.11, "shift_with_the_hole_eV": {"r²SCAN": -0.11, "LAK": -0.13, "HSE06": -0.11}}, {"line": "Ga 2p of atom 20", "neighbours": "O at 1.81, 1.82, 1.84 and 1.89 Å; nearest metal Zn at 3.03 Å", "initial-state_shift_in_r²SCAN_eV": 0.34, "shift_with_the_hole_eV": {"r²SCAN": 0.34, "LAK": 0.36, "HSE06": 0.34}}, {"line": "Zn 2p of atom 36", "neighbours": "O at 1.88, 1.95, 2.03 and 2.10 Å; nearest metal Zn at 2.88 Å", "initial-state_shift_in_r²SCAN_eV": -0.04, "shift_with_the_hole_eV": {"r²SCAN": -0.04, "LAK": -0.04, "HSE06": -0.05}}, {"line": "Zn 2p of atom 58", "neighbours": "O at 1.89, 1.95, 1.99 and 2.06 Å; nearest metal Ga at 2.82 Å", "initial-state_shift_in_r²SCAN_eV": 0.04, "shift_with_the_hole_eV": {"r²SCAN": 0.04, "LAK": 0.04, "HSE06": 0.05}}, {"line": "O 1s of atom 73", "neighbours_(and_how_many_O_each_metal_has)": "Ga at 1.84 Å (4 O), Ga at 1.89 Å (4 O), Zn at 2.03 Å (4 O)", "initial-state_shift_in_r²SCAN_eV": 0.2, "shift_with_the_hole_eV": {"r²SCAN": 0.29, "LAK": 0.32, "HSE06": 0.3}}, {"line": "O 1s of atom 77", "neighbours_(and_how_many_O_each_metal_has)": "Ga at 1.90 Å (4 O), Zn at 2.01 Å (4 O), Zn at 2.06 Å (4 O), Zn at 2.12 Å (4 O)", "initial-state_shift_in_r²SCAN_eV": 0.39, "shift_with_the_hole_eV": {"r²SCAN": 0.31, "LAK": 0.3, "HSE06": 0.31}}, {"line": "O 1s of atom 100", "neighbours_(and_how_many_O_each_metal_has)": "Ga at 1.84 Å (4 O), Zn at 1.93 Å (4 O), Zn at 2.12 Å (4 O), Zn at 2.20 Å (4 O)", "initial-state_shift_in_r²SCAN_eV": 0.35, "shift_with_the_hole_eV": {"r²SCAN": 0.3, "LAK": 0.3, "HSE06": 0.3}}, {"line": "O 1s of atom 127", "neighbours_(and_how_many_O_each_metal_has)": "Ga at 1.85 Å (4 O), Zn at 2.03 Å (4 O), Zn at 2.04 Å (4 O), Zn at 2.07 Å (5 O)", "initial-state_shift_in_r²SCAN_eV": 0.09, "shift_with_the_hole_eV": {"r²SCAN": 0.05, "LAK": 0.04, "HSE06": 0.05}}, {"line": "O 1s of atom 133", "neighbours_(and_how_many_O_each_metal_has)": "Zn at 1.93 Å (4 O), Ga at 1.95 Å (4 O), Zn at 2.07 Å (4 O), Zn at 2.16 Å (4 O)", "initial-state_shift_in_r²SCAN_eV": 0.32, "shift_with_the_hole_eV": {"r²SCAN": 0.14, "LAK": 0.15, "HSE06": 0.15}}, {"line": "O 1s of atom 139", "neighbours_(and_how_many_O_each_metal_has)": "Ga at 1.86 Å (4 O), Ga at 1.89 Å (4 O), Zn at 1.97 Å (4 O)", "initial-state_shift_in_r²SCAN_eV": 0.28, "shift_with_the_hole_eV": {"r²SCAN": 0.39, "LAK": 0.41, "HSE06": 0.42}}, {"line": "O 1s of atom 146", "neighbours_(and_how_many_O_each_metal_has)": "Ga at 1.87 Å (4 O), Zn at 1.99 Å (4 O), Zn at 2.04 Å (4 O), Zn at 2.08 Å (4 O)", "initial-state_shift_in_r²SCAN_eV": 0.24, "shift_with_the_hole_eV": {"r²SCAN": 0.23, "LAK": 0.2, "HSE06": 0.23}}, {"line": "O 1s of atom 158", "neighbours_(and_how_many_O_each_metal_has)": "Ga at 1.81 Å (4 O), Zn at 1.85 Å (4 O), Zn at 1.91 Å (4 O)", "initial-state_shift_in_r²SCAN_eV": -0.46, "shift_with_the_hole_eV": {"r²SCAN": -0.31, "LAK": -0.31, "HSE06": -0.34}}], "initial-state_shifts_of_all_its_atoms_in_r²SCAN_eV": {"Ga": {"atoms": 36, "standard_deviation": 0.31, "least": -0.58, "most": 0.81, "mean_by_neighbours,_where_three_or_more_have_them": {"the 28 with 4 O": 0.05, "the 8 with 5 O": -0.17}}, "Zn": {"atoms": 36, "standard_deviation": 0.28, "least": -0.85, "most": 0.45, "mean_by_neighbours,_where_three_or_more_have_them": {"the 29 with 4 O": 0.09, "the 7 with 5 O": -0.38}}, "O": {"atoms": 90, "standard_deviation": 0.41, "least": -1.04, "most": 1.09, "mean_by_neighbours,_where_three_or_more_have_them": {"the 33 with Ga2Zn": 0.02, "the 12 with Ga2Zn2": 0.09, "the 7 with Ga3": 0.36, "the 12 with GaZn2": -0.43, "the 19 with GaZn3": 0.14}}}, "mean_binding_energy_of_O_1s_less_a_metal_line's,_less_the_same_in_its_crystalline_oxide_eV": {"Ga 2p, against β-Ga₂O₃": {"r²SCAN": -0.22, "LAK": -0.17, "HSE06": -0.24}, "Zn 2p, against ZnO": {"r²SCAN": -0.2, "LAK": -0.17, "HSE06": -0.17}}, "mean_seconds_for_one_hole_on_16_vCPUs,_with_the_last_two_starting_from_r²SCAN's_orbitals": {"the start in PBEsol": 285, "r²SCAN": 387, "LAK": 393, "HSE06": 2908}, "run_times": ["r²SCAN ground state, with core levels and field gradients, in VASP (162 atoms): 551 s on 16 vCPUs (AMD EPYC).", "single points with a core hole in r²SCAN, then LAK, then HSE06, in VASP, 12 runs (162 atoms): 2,826 to 6,707 s each on 16 vCPUs (AMD EPYC, Intel Xeon).", "LAK ground state, with core levels and field gradients, in VASP (162 atoms): 419 s on 16 vCPUs (Intel Xeon).", "HSE06 ground state, with core levels and field gradients, in VASP (162 atoms): 3,380 s on 16 vCPUs (AMD EPYC)."]}